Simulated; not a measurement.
{"formula": "SrAu3In3", "space_group": "Pmmn", "property": "relaxed structure and formation energy", "method": {"name": "r²SCAN", "program": "our DFT code", "known_error": "On alloys and other crystals with few anions or none in our tests, it missed measured formation enthalpies by 0.05 eV per atom and volumes by 1.5% on average."}, "notes": ["A learned potential took the relaxation's first steps, and DFT finished it. No distortion of lower symmetry was looked for, except any that an order of spins or orbitals brings, so the crystal may be unstable against one.", "The values with spin–orbit coupling rest on a further run, with no atom moved. All the others leave it out. In our tests on six compounds, our DFT code and VASP differed by 0.01 eV per atom on average in the coupling's effect on the formation energy.", "The hull is built from a list of measured and predicted phases of these elements, in the same method. Most of those were relaxed by a learned potential and then loosely by DFT, which in a few left the potential's cell as it was.", "In our tests the cohesive energies of 22 transition metals missed by 0.4 eV per atom on average, and a compound carries its elements' errors in proportion.", "The states at the Fermi level are averaged over about 0.1 eV.", "A label such as Au1 counts that element's sites, in the structure's order.", "Our list of phases has no other structure of this formula, so none was compared."], "values": {"formation_energy_eV_per_atom": -0.563, "energy_above_hull_meV_per_atom": 0, "cohesive_energy_eV_per_atom": 3.31, "band_gap_eV": 0.0, "states_at_fermi_level_per_eV_per_atom": 0.34, "unenhanced_sommerfeld_coefficient_mJ_per_K2_per_mol_of_atoms": 0.79, "density_g_per_cm3": 10.34, "volume_Å3_per_atom": 23.46, "magnetic_order": "none", "formation_energy_with_spin_orbit_eV_per_atom": -0.573, "band_gap_with_spin_orbit_eV": 0.0, "states_at_fermi_level_with_spin_orbit_per_eV_per_atom": 0.35, "dimensions_of_bonding": 3, "is_polar": false, "nearest_neighbours_Å": {"Au–In": 2.72, "Sr–Au": 3.36}, "neighbours": {"Sr": "8 Au (4 at 3.36, 2 at 3.42 and 2 at 3.73 Å) and 6 In (4 at 3.60 and 2 at 3.87 Å)", "Au1": "7 In (2 at 2.80, 4 at 2.82 and 1 at 2.94 Å) and 2 Sr at 3.73 Å", "Au2": "4 In (1 at 2.72 and 3 at 2.93 Å), 2 Au at 2.84 Å and 3 Sr (2 at 3.36 and 1 at 3.42 Å)", "In1": "7 Au (6 at 2.93 and 1 at 2.94 Å)", "In2": "4 Au (1 at 2.72, 1 at 2.80 and 2 at 2.82 Å), 3 In (1 at 3.09 and 2 at 3.21 Å) and 3 Sr (2 at 3.60 and 1 at 3.87 Å) [2 more In at 3.61 Å]"}, "lowest_mixture_of_other_formulas": [{"formula": "Sr10Au27In17", "space_group": "Pm", "share_of_atoms": 0.454, "formation_energy_eV_per_atom": -0.611, "structure_is_from": "the Materials Project"}, {"formula": "SrAu2In2", "space_group": "Pnma", "share_of_atoms": 0.294, "formation_energy_eV_per_atom": -0.641, "structure_is_from": "the Materials Project"}, {"formula": "AuIn2", "space_group": "Fm-3m", "share_of_atoms": 0.252, "formation_energy_eV_per_atom": -0.312, "structure_is_from": "the Materials Project"}], "energy_above_that_mixture_meV_per_atom": -19}, "structure": {"origin_choice": 2, "cell": {"a": 4.57, "b": 7.838, "c": 9.171}, "sites": [["Sr", "2a", 0.25, 0.25, 0.2275], ["Au", "2b", 0.25, 0.75, 0.4517], ["Au", "4e", 0.25, 0.0202, 0.91], ["In", "2b", 0.25, 0.75, 0.131], ["In", "4e", 0.25, 0.053, 0.6145]], "relaxed_in": "r²SCAN", "before_relaxation": {"source": "a calculated one from the Materials Project", "space_group": "Pmmn", "origin_choice": 2, "cell": {"a": 4.592, "b": 7.824, "c": 9.165}, "sites": [["Sr", "2a", 0.25, 0.25, 0.2271], ["Au", "2b", 0.25, 0.75, 0.4505], ["Au", "4e", 0.25, 0.0199, 0.9102], ["In", "2b", 0.25, 0.75, 0.1302], ["In", "4e", 0.25, 0.0527, 0.6142]]}}, "notes_on_the_results": {"notes": ["The formation energy is relative to fcc Sr (ferromagnetic in r²SCAN, unlike the real metal; the moments lower it by about 8 meV per atom), fcc Au and tetragonal In.", "The relaxed crystal is itself among the listed phases, one from the Materials Project, and the Materials Project or the COD lists a sample in its space group.", "No lower state came from starting with parallel spins."]}, "run_times": {"relaxation_and_ground_state": ["Our DFT code, r²SCAN single point, 2 runs (14 atoms): 19 s (108 k-points, light settings) and 28 s (45 k-points, spin-polarised) on 4 vCPUs (AMD EPYC).", "Our DFT code, r²SCAN single point, 3 runs (14 atoms): from 15 s (280 k-points) to 24 s (108 k-points, spin-polarised, light settings) on 16 vCPUs (AMD EPYC), summing to 57 s.", "Our DFT code, r²SCAN relaxation, 2 runs (14 atoms): 41 s (108 k-points, 5 steps) and 44 s (280 k-points, 4 steps) on 16 vCPUs (AMD EPYC).", "Our DFT code, r²SCAN single point with band energies (14 atoms, 144 k-points, bands at 137 k-points): 27 s on 16 vCPUs (AMD EPYC).", "Our DFT code, r²SCAN single point with density of states (14 atoms, 72 k-points, 576-point k-mesh for the density of states): 18 s on 16 vCPUs (AMD EPYC).", "Our DFT code, r²SCAN+SOC single point with density of states (14 atoms, 72 k-points, 576-point k-mesh for the density of states): 6.1 min on 16 vCPUs (AMD EPYC).", "Together these used 2.5 vCPU-hours."]}}